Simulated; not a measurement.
{"material": "amorphous SiO₂/largely crystalline HfO₂ with an oxide layer of 75% Rb and 25% Ge", "family": "dipole layers between amorphous silica and largely crystalline hafnia", "design": {"dopant": "Rb", "codopant": "Ge", "share": 25}, "added_cations_1e14_per_cm2": {"Ge": 1.81, "Rb": 5.44}, "method": "Learned potentials made this structure. NEP89 quenched the two films, and PET-MAD relaxed them, and then, with every mass set to 25 u, melted the middle of the stack at 5000 K, held it at 3200 K for 4.5 ps, cooled it to 1400 K in 9 ps and then to 100 K, and relaxed it. r²SCAN at 500 eV (PAW, Γ point, dipole correction) then relaxed it for up to 12 steps, towards 0.12 eV/Å. Atoms tagged 0 stayed where the potentials put them, and those tagged 2 moved as one body. The undoped stacks' and crystalline oxides' values were calculated beforehand in the DFT code, with the same PAW files. A threshold shift is the vacuum step of a blank, which is the same stack with a layer of HfO₂, less this stack's.", "check_against_measurements": "This method missed its check: for six elements, differences between mean shifts were 0.32 V off, where 0.25 was allowed and predicting no change gives 0.44. That supports a large change's direction, and not its size. The other quantities are unchecked. No measured shift was compared for Ge. No measured shift was compared for Rb.", "limits": "There is no silicon channel, gate metal or fixed charge, and the layer was put at the interface by hand. The potentials have no explicit long-range electrostatics. PET-MAD's energies favour large dipoles more than r²SCAN's do, so it probably exaggerates differences between layers. The slab's free faces can set its gap. The melt's height is fixed by an assumed volume for each oxide, which the added thickness mostly repeats.", "note": "This is one small glass. Its step scatters from glass to glass by 0.6 to 1.2 V, depending on the layer, so only the mean of many is a prediction. A state's shares are as the DFT code divides it among the atoms, and another division would give other shares.", "zero_of_the_shifts": "The blank only adds HfO₂ to HfO₂, which should shift nothing, yet its vacuum step lies 0.26 ± 0.05 V from that of the stack with no layer, for an unknown cause. So the zero of these shifts is unsure by about that much, and those from the blank were mostly more negative than the measured ones.", "threshold_shift_of_all_cells_V": {"mean": -1.638, "standard_error": 0.102, "cells": 123, "mean_from_the_stack_with_no_layer": -1.373}, "r2SCAN": {"vacuum_step_hafnia_less_silica_eV": 0.472, "slab_gap_eV": 3.065, "highest_filled_state_shares": {"O": 0.92, "Si": 0.04, "Hf": 0.0, "Ge": 0.0, "Rb": 0.04}, "lowest_empty_state_shares": {"O": 0.6, "Si": 0.39, "Hf": 0.0, "Ge": 0.0, "Rb": 0.01}, "threshold_shift_V": -1.738, "largest_force_left_eV_per_angstrom": 0.093, "dopants": {"Ge": {"effective_coordination_number": 3.94, "oxygen_bond_angstrom": 1.757, "share_of_its_oxygens_on_Si": 0.38, "share_of_its_oxygens_on_Hf": 0.62}, "Rb": {"effective_coordination_number": 5.63, "oxygen_bond_angstrom": 2.927, "share_of_its_oxygens_on_Si": 0.61, "share_of_its_oxygens_on_Hf": 0.39}}, "Si_O_Si_bridges": 46, "oxygens_on_one_Si": 5, "O_O_bonds": 0}, "structure_from_the_learned_potentials": {"cell_angstrom": [10.5, 10.5, 29.0], "elements": "O O Si O O O O O O Si Si O Si Si Si O O O Si O O O Si O O O Si Si O O Si O O O Si O Si O O Si O O O O O Si O Si O Si Si O O Si Si Si O O O O O Si O O O O Si Si O O O O Hf O O Hf Hf O O Hf O O O Hf O O O O O O O O O Hf O O O Hf Hf O O Hf O Hf O O Hf O Hf O Hf O O O Hf O Hf Hf O O O O O Hf Hf O Hf Hf Hf Hf O O O O O O Hf O O O O Hf O O Ge O Rb O Ge Rb Rb O O Rb O O O Rb Rb", "tags": "011110111000001011111011111000010110111000100010011000110110111011010101211221211111222112112222112221111222212121111222221121121111112211222222111111111111111", "positions_angstrom": [[4.499, 5.243, 7.926], [1.722, 2.611, 9.864], [5.013, 4.419, 12.021], [5.989, 9.462, 14.162], [2.389, 8.485, 11.767], [5.368, 9.921, 7.756], [6.362, 4.98, 12.782], [9.067, 0.365, 9.94], [8.496, 8.233, 9.575], [0.792, 3.009, 8.576], [7.914, 2.068, 6.302], [8.447, 5.785, 8.435], [2.76, 0.124, 5.562], [0.438, 2.083, 5.791], [7.679, 6.824, 9.435], [2.792, 8.955, 5.148], [0.807, 4.889, 13.585], [6.118, 6.989, 9.03], [10.019, 5.796, 14.136], [9.033, 5.983, 12.851], [10.382, 9.003, 11.268], [0.823, 3.657, 5.407], [3.705, 8.502, 10.757], [5.883, 1.132, 9.739], [7.84, 9.468, 11.847], [7.696, 2.377, 11.026], [1.322, 1.991, 11.357], [3.788, 9.513, 7.949], [1.086, 4.467, 7.857], [6.609, 2.054, 5.297], [2.963, 7.455, 5.979], [3.663, 7.029, 9.998], [4.731, 3.863, 5.672], [5.179, 2.814, 11.828], [4.801, 6.059, 9.332], [4.02, 1.155, 5.143], [2.278, 4.037, 13.573], [0.815, 9.638, 13.736], [5.044, 8.795, 11.562], [8.201, 5.135, 6.978], [9.337, 1.757, 5.549], [6.716, 5.608, 6.409], [10.221, 2.073, 11.598], [8.079, 3.522, 7.006], [2.84, 0.066, 7.181], [6.01, 0.874, 8.171], [7.745, 6.003, 10.797], [5.057, 2.26, 5.829], [9.622, 5.495, 6.208], [9.119, 1.938, 10.399], [6.21, 1.678, 11.237], [3.342, 8.028, 7.456], [1.396, 0.926, 5.101], [5.08, 5.308, 6.396], [1.166, 9.514, 12.147], [7.453, 6.16, 12.376], [7.493, 1.018, 7.492], [1.733, 0.443, 11.586], [3.606, 4.797, 12.821], [1.676, 6.366, 5.996], [5.024, 4.972, 10.493], [6.317, 9.248, 12.607], [9.762, 2.931, 9.25], [4.261, 6.503, 5.598], [3.458, 9.561, 9.541], [6.799, 7.516, 12.838], [0.707, 5.04, 6.345], [8.895, 9.408, 10.673], [0.707, 1.94, 7.373], [2.042, 2.816, 12.509], [5.08, 1.998, 7.442], [6.053, 0.519, 12.3], [9.126, 4.71, 22.36], [5.61, 10.233, 20.266], [7.273, 10.418, 18.199], [3.875, 2.123, 23.465], [7.375, 2.124, 23.467], [0.542, 2.497, 18.27], [5.624, 6.072, 23.84], [2.129, 8.983, 18.356], [2.131, 10.194, 20.17], [5.67, 7.513, 20.056], [9.127, 7.545, 19.937], [9.173, 9.022, 18.405], [0.371, 8.846, 22.084], [9.127, 3.268, 23.889], [3.874, 8.846, 22.081], [3.781, 2.52, 18.14], [5.525, 2.223, 19.948], [3.878, 6.124, 21.881], [8.066, 5.336, 17.956], [1.901, 8.947, 16.22], [7.369, 8.844, 22.082], [9.119, 9.958, 22.367], [7.372, 6.126, 21.881], [9.12, 0.824, 23.839], [2.174, 5.009, 20.276], [0.385, 6.431, 19.725], [5.622, 9.962, 22.37], [7.379, 3.595, 22.073], [2.124, 3.265, 23.883], [0.429, 1.062, 19.782], [3.914, 10.257, 18.223], [5.469, 3.663, 18.41], [9.123, 4.992, 20.23], [0.375, 6.126, 21.88], [5.627, 4.712, 22.358], [5.623, 0.827, 23.846], [0.371, 7.369, 23.47], [9.124, 10.197, 20.141], [3.873, 7.37, 23.47], [4.018, 7.78, 18.107], [9.118, 8.514, 23.894], [5.74, 4.984, 19.977], [9.336, 3.643, 18.616], [2.171, 7.509, 19.848], [7.465, 6.411, 19.685], [0.373, 2.122, 23.464], [2.122, 6.07, 23.836], [3.877, 3.594, 22.071], [2.123, 0.823, 23.837], [0.37, 0.875, 21.88], [7.33, 7.906, 18.181], [7.363, 1.216, 19.759], [7.369, 7.37, 23.471], [0.509, 4.992, 18.311], [2.157, 3.724, 18.722], [2.122, 9.957, 22.365], [5.629, 9.02, 18.681], [3.914, 6.421, 19.712], [3.776, 5.034, 18.228], [9.205, 2.195, 20.032], [2.169, 2.263, 20.139], [0.422, 10.303, 18.224], [3.88, 0.875, 21.882], [2.122, 8.513, 23.892], [3.84, 1.098, 19.746], [2.616, 3.55, 15.018], [7.37, 0.876, 21.883], [0.375, 3.595, 22.069], [5.62, 8.516, 23.899], [2.126, 4.709, 22.358], [9.123, 6.072, 23.838], [5.625, 3.27, 23.884], [7.903, 4.474, 16.384], [9.446, 9.222, 16.123], [0.591, 6.192, 10.576], [7.357, 2.841, 18.488], [0.418, 8.738, 15.328], [3.948, 0.809, 14.219], [0.722, 1.594, 15.759], [0.307, 7.111, 14.645], [6.177, 4.228, 16.398], [6.762, 7.415, 15.549], [9.026, 3.164, 16.554], [8.867, 5.435, 15.236], [0.343, 7.795, 18.172], [3.168, 6.286, 15.796], [7.598, 0.831, 15.338]]}, "structure_after_r2SCAN": {"cell_angstrom": [10.5, 10.5, 29.0], "elements": "O O Si O O O O O O Si Si O Si Si Si O O O Si O O O Si O O O Si Si O O Si O O O Si O Si O O Si O O O O O Si O Si O Si Si O O Si Si Si O O O O O Si O O O O Si Si O O O O Hf O O Hf Hf O O Hf O O O Hf O O O O O O O O O Hf O O O Hf Hf O O Hf O Hf O O Hf O Hf O Hf O O O Hf O Hf Hf O O O O O Hf Hf O Hf Hf Hf Hf O O O O O O Hf O O O O Hf O O Ge O Rb O Ge Rb Rb O O Rb O O O Rb Rb", "tags": "011110111000001011111011111000010110111000100010011000110110111011010101211221211111222112112222112221111222212121111222221121121111112211222222111111111111111", "positions_angstrom": [[4.499, 5.243, 7.926], [1.804, 2.63, 9.793], [5.294, 4.386, 11.94], [6.396, 9.393, 14.184], [2.541, 8.407, 11.703], [5.368, 9.921, 7.756], [6.628, 4.952, 12.722], [9.319, 0.343, 9.916], [8.592, 8.268, 9.503], [0.792, 3.009, 8.576], [7.914, 2.068, 6.302], [8.447, 5.785, 8.435], [2.76, 0.124, 5.562], [0.438, 2.083, 5.791], [7.758, 6.871, 9.412], [2.792, 8.955, 5.148], [1.124, 4.736, 13.245], [6.198, 7.025, 8.994], [10.476, 5.74, 13.873], [9.32, 5.947, 12.719], [10.522, 8.904, 11.226], [0.823, 3.657, 5.407], [3.876, 8.436, 10.753], [5.965, 1.116, 9.738], [7.982, 9.511, 11.765], [7.851, 2.218, 11.092], [1.512, 1.944, 11.282], [3.788, 9.513, 7.949], [1.086, 4.467, 7.857], [6.609, 2.054, 5.297], [2.963, 7.455, 5.979], [3.795, 6.96, 10.002], [4.731, 3.863, 5.672], [5.4, 2.789, 11.806], [4.932, 6.033, 9.311], [4.02, 1.155, 5.143], [2.598, 3.94, 13.404], [1.107, 9.651, 13.605], [5.213, 8.67, 11.581], [8.201, 5.135, 6.978], [9.337, 1.757, 5.549], [6.716, 5.608, 6.409], [10.42, 2.092, 11.605], [8.079, 3.522, 7.006], [2.84, 0.066, 7.181], [6.01, 0.874, 8.171], [7.908, 6.02, 10.737], [5.057, 2.26, 5.829], [9.622, 5.495, 6.208], [9.283, 1.891, 10.447], [6.335, 1.584, 11.255], [3.342, 8.028, 7.456], [1.396, 0.926, 5.101], [5.08, 5.308, 6.396], [1.35, 9.469, 12.018], [7.722, 6.131, 12.318], [7.493, 1.018, 7.492], [1.822, 0.366, 11.33], [3.871, 4.773, 12.67], [1.676, 6.366, 5.996], [5.299, 4.923, 10.406], [6.511, 9.208, 12.596], [9.798, 2.931, 9.279], [4.261, 6.503, 5.598], [3.578, 9.506, 9.553], [7.072, 7.488, 12.767], [0.707, 5.04, 6.345], [9.068, 9.386, 10.625], [0.707, 1.94, 7.373], [2.387, 2.652, 12.405], [5.08, 1.998, 7.442], [6.092, 0.415, 12.284], [10.089, 4.446, 21.998], [6.543, 9.984, 19.907], [8.192, 10.129, 17.87], [4.838, 1.859, 23.104], [8.338, 1.86, 23.106], [1.454, 2.235, 17.888], [6.587, 5.808, 23.479], [3.038, 8.715, 18.018], [3.09, 9.934, 19.796], [6.576, 7.257, 19.732], [10.074, 7.263, 19.615], [10.081, 8.739, 18.114], [1.334, 8.583, 21.722], [10.09, 3.004, 23.528], [4.837, 8.582, 21.719], [4.737, 2.243, 17.742], [6.458, 1.969, 19.606], [4.842, 5.86, 21.52], [8.801, 5.005, 17.69], [2.677, 8.72, 15.82], [8.332, 8.581, 21.721], [10.082, 9.695, 22.006], [8.336, 5.862, 21.52], [10.083, 0.56, 23.478], [3.12, 4.74, 19.891], [1.324, 6.152, 19.374], [6.585, 9.698, 22.008], [8.342, 3.332, 21.712], [3.087, 3.002, 23.522], [1.368, 0.815, 19.421], [4.85, 10.003, 17.836], [6.407, 3.398, 18.106], [10.081, 4.723, 19.862], [1.338, 5.863, 21.519], [6.59, 4.448, 21.997], [6.586, 0.563, 23.485], [1.334, 7.105, 23.108], [10.061, 9.956, 19.801], [4.836, 7.106, 23.108], [4.947, 7.515, 17.744], [10.082, 8.25, 23.533], [6.661, 4.722, 19.671], [10.253, 3.383, 18.258], [3.107, 7.251, 19.488], [8.381, 6.152, 19.385], [1.336, 1.859, 23.102], [3.086, 5.806, 23.475], [4.84, 3.33, 21.71], [3.086, 0.56, 23.475], [1.334, 0.611, 21.519], [8.257, 7.625, 17.898], [8.302, 0.941, 19.413], [8.332, 7.106, 23.11], [1.422, 4.732, 17.943], [3.085, 3.465, 18.311], [3.086, 9.694, 22.003], [6.554, 8.747, 18.36], [4.842, 6.147, 19.359], [4.729, 4.768, 17.866], [10.14, 1.945, 19.666], [3.114, 2.013, 19.736], [1.354, 10.035, 17.888], [4.844, 0.611, 21.521], [3.086, 8.249, 23.531], [4.777, 0.837, 19.38], [2.952, 3.548, 14.875], [8.333, 0.612, 21.522], [1.338, 3.332, 21.708], [6.583, 8.253, 23.537], [3.09, 4.446, 21.997], [10.086, 5.808, 23.477], [6.588, 3.006, 23.523], [8.671, 4.208, 16.094], [10.165, 8.962, 15.962], [0.866, 6.153, 10.5], [8.284, 2.5, 18.086], [1.105, 8.556, 15.091], [4.691, 0.819, 15.019], [1.329, 1.38, 15.375], [0.888, 7.028, 14.216], [6.978, 3.861, 16.045], [7.396, 7.275, 15.411], [9.908, 3.008, 16.157], [9.484, 5.415, 15.099], [1.274, 7.52, 17.821], [4.022, 6.134, 15.422], [8.376, 0.593, 15.185]]}, "run_times": ["melt and quench of 2 cells with the learned potential PET-MAD, 64 runs (159 atoms): 2,054 to 6,371 s each on 4 vCPUs (AMD EPYC, Intel Xeon).", "r²SCAN relaxation, 125 runs (159 atoms): 105 to 773 s each on 16 vCPUs (AMD EPYC, Intel Xeon).", "HSE06 single point, 4 runs (159 atoms): 440 to 1,208 s each on 16 vCPUs (AMD EPYC, Intel Xeon)."]}